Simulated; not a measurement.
{"formula": "MnReF6", "space_group": "R-3", "property": "Bader charges", "method": {"name": "r²SCAN+U (U = 1.7 eV on Mn), with Bader's analysis of the density", "program": "our DFT code", "known_error": "In our tests on over 100 crystals, our DFT code's and VASP's mean charges of an element differed by 0.01 e in the median, and by about 0.3 e at most, in perchlorates, where our DFT code's match a calculation with all the electrons."}, "notes": ["A Bader charge is not an oxidation state: in a salt it's usually smaller, and in an alloy it also counts how the atoms share the space.", "Our own script averages the atoms' charges, and gives any maximum of the density on a bond between two like atoms of a non-metal or metalloid to those atoms.", "The values leave out spin–orbit coupling.", "The remaining notes are on the crystal's structure and ground state.", "With spin–orbit coupling a gap in r²SCAN+U is usually too narrow, so it needn't be nearer the real one than the gap without.", "The magnetic orders were compared without spin–orbit coupling, which is strong on Re, and can change which is lowest.", "r²SCAN+U can choose the wrong magnetic order, or give one to a crystal that really has none."], "caution": "The crystal's structure or ground state is in some doubt; see the notes after the results.", "structure": {"cell": {"a": 5.232, "c": 14.343}, "sites": [["Mn", "3a", 0, 0, 0], ["Re", "3b", 0, 0, 0.5], ["F", "18f", 0.0142, 0.3799, 0.2466]], "relaxed_in": "r²SCAN+U (U = 1.7 eV on Mn)", "starting_structure": "a calculated one, made by putting other elements into a structure from the Materials Project or the Crystallography Open Database and relaxing it with the learned potential PET-OMat"}, "values": {"mean_charges_e": {"Mn": 1.71, "Re": 2.57, "F": -0.71}, "mean_basin_volumes_Å3": {"Mn": 10.0, "Re": 11.7, "F": 15.2}}, "ground_state": {"method": "r²SCAN+U", "program": "our DFT code", "energy_above_hull_meV_per_atom": 0, "magnetic_order": "ferrimagnetic"}, "notes_on_the_results": {"notes": ["The remaining notes are on the crystal's structure and ground state.", "The crystal has moments on Re, which has no U, and in our tests on such compounds the gap in r²SCAN+U was typically a third of HSE06's."]}, "run_times": {"this_property": ["Our DFT code, r²SCAN+U single point with Bader charges (8 atoms, 432 k-points, spin-polarised): 49 s on 4 vCPUs (Intel Xeon)."]}}